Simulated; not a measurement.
{"formula": "Y2MgNiO6", "space_group": "R-3", "property": "refractive index and optical absorption", "method": {"name": "r²SCAN+U by independent particles, moved to HSE06's gap, without excitons, local fields, phonons or spin–orbit coupling", "program": "dft"}, "notes": ["The onsets share the error of HSE06's gap. In our tests on eight compounds of Cr, Fe, Co or Ni without moments, HSE06's gap was always wider than the measured one, by 0.5 to 2.3 eV, about as much as it lay above plain r²SCAN's.", "Coordinates of k are in the reciprocal axes of the conventional cell.", "The remaining notes are on the crystal's structure and ground state.", "In a compound of low-spin Fe, Co or Ni without moments, the gap in r²SCAN+U can be too wide as well as too narrow."], "caution": "Some of these results are doubtful; see the notes after them.", "values": {"refractive_index_at_long_wavelengths": 2.31, "electronic_permittivity": 5.33, "refractive_index_at_589_nm": 2.46, "refractive_index_at_589_nm_by_polarisation": {"across c": 2.47, "along c": 2.44}, "birefringence_at_long_wavelengths": 0.031, "birefringence_at_589_nm": 0.031, "abbe_number": 10, "onset_of_direct_absorption_at_1_per_μm_eV": 3.46, "onset_above_band_gap_eV": 0.55, "onset_of_direct_absorption_at_10_per_μm_eV": 3.49, "direct_absorption_at_589_nm_per_μm": 0, "efficiency_of_an_ideal_solar_cell_0.5_μm_thick_by_direct_absorption_percent": 1.2}, "structure": {"cell": {"a": 5.397, "c": 12.59}, "sites": [["Y", "6c", 0, 0, 0.2573], ["Mg", "3a", 0, 0, 0], ["Ni", "3b", 0, 0, 0.5], ["O", "18f", 0.0209, 0.4244, 0.2501]], "relaxed_in": "r²SCAN+U (U = 2.4 eV on Ni)", "starting_structure": "a calculated one from the Alexandria database"}, "ground_state": {"method": "r²SCAN+U", "program": "dft", "energy_above_hull_meV_per_atom": 53, "magnetic_order": "none"}, "notes_on_the_results": {"notes": ["The shift to HSE06's gap, of 1.12 eV, is probably set by d or f levels. It would then be false for the other transitions, and this spectrum far from the real one.", "Every transition is moved up by 1.12 eV, which makes the least direct gap 3.46 eV, as in HSE06. The band gap in HSE06 is 2.91 eV, and without phonons nothing is absorbed between the two.", "The transition across r²SCAN+U's least direct gap, at a point near k = (0, 0.33, 0.79), is weak: its Kane energy 2|p|²/m is 0.26 eV, as a mean over polarisations (0.14 across c and 0.50 along c). The first transition at that point whose mean Kane energy is 1 eV or more lies 2.67 eV higher. But absorption is strong just above that gap, so the transition across the least direct gap doesn't describe the edge.", "Up to 10 eV, the mean ε₂, smoothed by 0.1 eV, has peaks of 12 at 4.0 eV and 3.2 at 6.4 eV.", "Sunlight (AM1.5G) offers 2.4 mA/cm² above the band gap of 2.91 eV, of which a film 500 nm thick on a mirror, with no reflection at its front, absorbs 0.5 by direct transitions. With only the radiative loss of a perfect absorber with that gap, a film's efficiency would be 1.2%. With so indirect a gap a real film also absorbs with a phonon's help, as silicon does, and could be far more efficient.", "If this gap lies between the filled and the empty d levels of Ni, HSE06 may overstate it, since in pyrite it sets such levels over 1 eV farther apart than GW does (Zhang and Jiang, 2021, Front. Chem. 9, 747972). The onsets would then be too high, and the index too low."], "on_the_method": {"known_error": "In our test on pyrite, in which so large a shift was set by d levels, this method put the edge of absorption over 1 eV too high."}}, "run_times": {"this_property": ["HSE06 single point with band energies (10 atoms, 98 k-points, bands at 3 k-points): 18 s on 16 vCPUs (AMD EPYC).", "r²SCAN+U single point with independent-particle optics (10 atoms, 7×7×7 k-mesh, 84 bands, k·p interpolation between the k-points): 45 s on 4 vCPUs (Intel Xeon).", "r²SCAN+U single point with independent-particle optics (10 atoms, 7×7×7 k-mesh, 1 k-point for the optics, 29 empty bands): 22 s on 4 vCPUs (Intel Xeon).", "Together these used 9.3 vCPU-minutes."]}}